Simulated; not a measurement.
{"formula": "La3CuSiSe7", "space_group": "P6_3", "property": "spontaneous polarisation and its reversal", "method": {"name": "r²SCAN+rVV10, by the Berry phase along a path from a relaxed non-polar structure, at 0 K", "program": "The DFT code, with our own scripts for that structure, the path, the branch and the barrier", "known_error": "The error of these figures isn't known, since our tests against measurement counted no such run."}, "notes": ["Of four far references that were found, DFT was given only the two that a learned potential, PET-OMat, chose after relaxing each itself. No value here is the potential's.", "References were sought only in the crystal's primitive cell. An antipolar order that needs a larger cell wasn't tried, and could lie far lower, even below the crystal.", "The search can miss a real ferroelectric, as in our tests it did NaNO₂, which reverses by turning its groups.", "The remaining notes are on the crystal's structure and ground state.", "r²SCAN+rVV10 puts Cu's and Ag's filled d levels too high, so such a compound's gap is typically 0.6 to 1.1 eV too narrow, and can close."], "caution": "Some of these results are doubtful; see the notes after them.", "values": {"spontaneous_polarisation_μC_per_cm2": null, "switching_barrier_upper_bound_meV_per_atom": null, "polar_well_depth_upper_bound_meV_per_atom": null, "ideal_switching_field_upper_bound_MV_per_cm": null}, "structure": {"cell": {"a": 10.713, "c": 6.099}, "sites": [["La", "6c", 0.1281, 0.3565, 0], ["Cu", "2a", 0, 0, 0.4748], ["Si", "2b", "1/3", "2/3", 0.5874], ["Se", "2b", "1/3", "2/3", 0.2191], ["Se", "6c", 0.0899, 0.2516, 0.4855], ["Se", "6c", 0.1079, 0.5837, 0.7292]], "relaxed_in": "r²SCAN+rVV10", "starting_structure": "a calculated one from the Materials Project"}, "ground_state": {"method": "r²SCAN+rVV10", "program": "dft", "energy_above_hull_meV_per_atom": 0, "magnetic_order": "none"}, "notes_on_the_results": {"notes": ["This run failed a check, so its figures are only in these notes, as calculated, and aren't given as values. The route that was found is so long and so high that it says little of the crystal's own polarisation.", "The polarisation came out as 46.3 μC/cm², along −c. The polarisation is the change from the reference, a non-polar structure halfway to the reversed crystal, on the one branch that the Berry phase follows over 11 points of a path from there to the crystal, which are interpolated and not relaxed. It is the charge that this route carries, and one that moves other atoms, or turns whole molecules, can give another size or the opposite sign.", "Relaxed with its symmetry held, the reference has space group P6_3/m, and came out 219 meV per atom above the crystal.", "With its own axes and origin, it has a = 11.23 Å and c = 5.568 Å, with La at 6h (0.3562, 0.1036, 0.25), Cu at 2a (0, 0, 0.25), Si at 2c (1/3, 2/3, 0.25), Se at 2d (2/3, 1/3, 0.25), Se at 6h (0.0665, 0.8322, 0.25) and Se at 6h (0.1058, 0.5596, 0.25).", "From the reference to the crystal, the crystal's sites move along the polarisation by La +0.75, Cu +0.91, Si +0.22, Se1 −0.58, Se2 +0.84 and Se3 −0.65 Å, measured from the mean of the Se atoms.", "Barrier to reversal: 219 meV per atom, since the reference is the top of the path. Another route could be easier.", "Ideal switching field: 63.6 MV/cm, from the path's steepest slope of the energy against the polarisation, with the whole crystal turning over at once. Real crystals switch at far lower fields, by moving the walls between domains, if they don't break down first.", "The path has a gap at every point that was calculated, and the reference's is 0.84 eV.", "Another reference, in space group P-1, lies 202 meV per atom above the crystal, so the polar well is at most that deep. It gives no polarisation, since it has no gap, or one under 0.15 eV, in r²SCAN+rVV10 (whose gaps are usually too narrow).", "The search found only far references, which take a large shear, or a shift of over 1.2 Å for some atom or 0.56 Å as a root mean square. A real crystal may well not switch by so long a route."]}, "run_times": {"this_property": ["The learned potential PET-OMat, screening of polarisation-switching paths (24 atoms, 4 paths): 21 s on 4 vCPUs (AMD EPYC).", "r²SCAN+rVV10 relaxation, 4 runs (24 atoms): from 16 s (54 k-points, 2 steps) to 89 s (24 k-points, 15 steps) on 16 vCPUs (Intel Xeon), summing to 3.5 min.", "r²SCAN+rVV10 single point, 2 runs (24 atoms): 26 s (112 k-points) and 50 s (180 k-points) on 16 vCPUs.", "r²SCAN+rVV10 single point with band energies, 2 runs (24 atoms, 54 k-points): 7 s (bands at 3 k-points) and 35 s (bands at 58 k-points) on 16 vCPUs.", "r²SCAN+rVV10 single point with Berry-phase polarisation, 11 runs (24 atoms, 45 k-points): 47 to 87 s each on 4 vCPUs (Intel Xeon), summing to 13 min.", "Together these used 2.3 vCPU-hours."]}}